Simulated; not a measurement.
{"formula": "Ni2InGa", "space_group": "P6_3/mmc", "property": "optical response and colour of a metal", "method": {"name": "r²SCAN", "program": "dft", "known_error": "In our tests on 21 metals, its reflectance near 633 nm missed the measured one by 4 percentage points in the median, but by 19 to 28 in copper, TiN and AuAl₂, and in an earlier test by 38 in VN."}, "notes": ["The spectrum is that of independent particles, without local fields or spin–orbit coupling. The free electrons' damping isn't calculated, but taken as 0.1 eV. The transitions between bands are smeared by 0.1 eV, and their lifetimes, which would smooth peaks and dips, are left out.", "A reflectance is a flat surface's at normal incidence, and the colour is that of its mirror reflection in daylight. They and ε are means over polarisations. The film is free-standing and has that mean ε, and the sunlight is AM1.5G. The sphere is far smaller than the wavelength, and a value for a range is a mean over photon energy. The dip is the lowest clear local minimum from 390 to 750 nm, and its place is only rough.", "The lowest plasmon is taken as the first energy at which ε₁ rises through zero with an ε₂ under 2, or under 5 if that zero is sharp. The strongest peak of energy loss can lie far higher. Over 8 eV ε₁ often grazes zero, so the plasmon can be many eV wide, and another zero could have counted. Its energy hasn't been tested against measurement."], "values": {"unscreened_plasma_energy_of_free_electrons_eV": 5.8, "least_unscreened_plasma_energy_over_polarisations_eV": 4.62, "polarisation_of_plasmon_and_onset": "across c", "lowest_plasmon_eV": 13.78, "interband_onset_eV": null, "reflectance_percent": {"450 nm": 42, "550 nm": 49, "633 nm": 47, "650 nm": 47}, "permittivity_at_633_nm": {"ε1": 2.9, "ε2": 15}, "dip_in_reflectance": {"wavelength_nm": 410, "reflectance_percent": 35}, "interband_ε2": {"0.5 eV": 46, "0.75 eV": 13, "1 eV": 7.9, "1.25 eV": 16, "1.5 eV": 12, "2 eV": 14, "3 eV": 8.9, "5 eV": 10}, "colour_CIELAB": {"L*": 75, "a*": -5, "b*": 6, "C*": 8}, "sunlight_absorbed_by_an_opaque_piece_percent": 43, "daylight_through_a_10_nm_film_percent": 29, "width_of_hyperbolic_range_eV": 0.0, "absorption_of_a_small_sphere_in_water_um2_per_um3": {"400 to 700 nm": 18, "700 to 1350 nm": 8.6}, "mean_interband_ε2_from_800_to_2500_nm": 16}, "structure": {"cell": {"a": 4.041, "c": 8.049}, "sites": [["Ni", "4f", "1/3", "2/3", 0.5813], ["In", "2c", "1/3", "2/3", 0.25], ["Ga", "2a", 0, 0, 0]], "relaxed_in": "r²SCAN", "starting_structure": "a calculated one from the Alexandria database"}, "ground_state": {"method": "r²SCAN", "program": "dft", "energy_above_hull_meV_per_atom": 21, "magnetic_order": "none"}, "notes_on_the_results": {"notes": ["The free electrons' plasma energy is 5.80 eV (6.3 across c and 4.6 along c). The plasmon is given for light polarised across c, where the crystal conducts best. That polarisation's ε₁ first rises through zero at 2.79 eV, but with an ε₂ of 9.3 that is too damped to count as a plasmon. The lowest zero that is sharp, or has little loss, is the plasmon at 13.78 eV.", "Up to 8 eV, the mean ε₂ of the transitions between bands has local peaks of 16 at 1.3 eV, 16 at 2.3 eV and 14 at 3.8 eV. For light polarised across c, the ε₂ of the transitions between bands is already over 1 at 0.3 eV, the lowest energy that is looked at, so no onset is given. A clear window, in which it stays under 1 just above the plasmon, is looked for only where the plasmon lies under 5 eV.", "At 633 nm, by axis, ε is −0.72 + 15i across c and 10 + 14i along c. Depending on the polarisation, it reflects 50% across c and 42% along c, a contrast of 8 points.", "Between 0.5 and 5 eV, a small sphere of it in water absorbs with its most prominent peak at 2.80 eV, where its cross-section for each volume is 27 μm² per μm³ and ε is 0.09 + 9.2i for the polarisation that absorbs most. By 5 eV that cross-section has risen further, to 52. The sphere's plasmon needs ε₁ near −3.5 and a small ε₂.", "From 1.49 eV to 2.51 eV, ε₁ is negative for one polarisation and positive for another, and that is the widest of several such stretches. But to count as hyperbolic it has to be larger in size than ε₂ in both, and no such range is 0.05 eV wide. Within that stretch it comes nearest at 1.61 eV, where ε is −5.6 + 14i across c and 3.2 + 8.1i along c."]}, "run_times": {"this_property": ["r²SCAN single point with independent-particle optics (8 atoms, 726 k-points, 120 bands, k·p interpolation between the k-points): 90 s on 4 vCPUs (AMD EPYC)."]}}